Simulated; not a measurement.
{"reaction": "[Ru(OH)₄(H₂O)₂] + C₆H₈O₇ ⇌ [Ru(C₆H₅O₇)(OH)(H₂O)₂] + 3 H₂O", "what": "Exchange of hydroxide, oxide or water for C₆H₈O₇, to give Ru(IV) with 1 × citrate, at a net charge of 0", "ligand": {"name": "citrate", "as_a_neutral_molecule": "C₆H₈O₇", "SMILES_without_its_movable_protons,_and_with_its_donors_numbered": "[O-:1]C(CC([O-:4])=[O:5])(CC([O-:6])=[O:7])C([O-:2])=[O:3]"}, "about": "An equilibrium in water at 25 °C and infinite dilution, of the sort that decides what wet etches, cleans and polishes dissolve and keep in solution. A complex here has one central atom, and is given in its lowest form found, with whatever number of bound waters that has. Ions and ligands are crossed to fill series, so many of these species would really precipitate, polymerise or react further, or form too slowly to be seen, and none of that is considered.", "series": ["Exchange of hydroxide, oxide or water for C₆H₈O₇, to give M(IV) with 1 × citrate, at a net charge of 0", "Exchange of hydroxide, oxide or water for L, with a charge of 0, to give Ru(IV) with 1 × L, at a net charge of 0", "Exchange of hydroxide, oxide or water for C₆H₈O₇, to give Ru(IV) with n × citrate, at a net charge of 0", "Exchange of hydroxide, oxide or water for C₆H₈O₇, to give Ru(IV) with 1 × citrate, at a net charge of q"], "method": {"solvent": "There are two models of the water, both inside a continuum. The fuller one gives each solute 12 explicit outer waters, beyond any that are bound to its centre. The other has no outer waters. The continuum has no hydrogen bonds, and hydrates small or highly charged ions too weakly, so without outer waters a reaction that neutralises charge is often too favourable by many powers of ten.", "structures": "The learned potential OrbMol-v2, with a cheap continuum and corrections from DFT, searched the number of bound waters, the donors, the protons' places, the shape and the conformation. The lowest forms were then relaxed in B3LYP-D4 by PySCF, in C-PCM water with SMD's radii, with def2-SVP on H to F, def2-TZVP on heavier atoms (less the main groups' f functions), and diffuse functions on N, chalcogens and halogens. They were ranked by their free energy in ωB97M-V, the main method, less 8 kJ/mol for each bound water, which is our estimate of its gain from outer waters. The lowest was given outer waters, as were any close second and any likely form with one or two more bound waters, which may last only among outer ones. The lowest of those was then taken, by that method and the potential's vibrations, or by DFT's own where those were in doubt. It's used in every method. The model with no outer waters uses the form from which that cluster was begun, which needn't be its own lowest. Except under its clusters, a species is described below as it is with no outer waters.", "outer_waters": "The learned potential searched about 250 arrangements of the outer waters on that form, and B3LYP-D4 relaxed the whole of the likeliest cluster in which the solute keeps its protons and ligands. Its vibrations are from one-sided differences of DFT's forces, less the potential's estimate of their anharmonic error. A solute X has the chemical potential of X(H₂O)₁₂, less that of (H₂O)₁₂ at a twelfth of the liquid's concentration. One minimum so stands for the liquid's many arrangements. Bound waters may come off as it relaxes, which leaves more than 12 outer ones, and those further ones are subtracted at water's own chemical potential. The solute's conformation isn't searched again among the waters, so it may keep an inner hydrogen bond that they would really open. A free ligand, or an ion with only water's ligands, usually has the mean of two or three independent searches. Any CCSD(T) value with outer waters is ωB97M-V's, plus what CCSD(T) changes in the reaction without them, in which each proton is for this counted as H₃O⁺ less H₂O. There is none if a species has another form among the waters.", "free_energies": "All methods share the terms for nuclear motion: a rigid rotor with B3LYP-D4's unscaled harmonic vibrations, from differences of its forces, with Grimme's free-rotor entropy for modes under about 100 cm⁻¹. Small imaginary wavenumbers, which waters' nearly free turns often give, count as real. The terms include the spin's multiplicity and the symmetry number, which for a complex and its clusters is that of its donors on the nearest ideal polyhedron, halved if it's chiral and its ligand isn't. A linear complex has the whole molecule's, if that is larger. Other forms, conformers and orbital degeneracy aren't counted. Solutes are at 1 mol/L, and water is the pure liquid.", "open_forms": "Where one of the free ligand's lowest forms was closed by a hydrogen bond from an acidic OH, its open conformers were searched too, and the lowest was also given outer waters, unless it lay far higher.", "energies": "Final energies are single points by PySCF, in the def2-TZVPD basis with density fitting, in SMD's continuum of water at 25 °C, with SMD18's radii for Br and I and at least 2 Å for each metal. Elements past Kr have def2's scalar-relativistic core potentials, and there is no other relativity, no spin–orbit coupling and no counterpoise correction. The second continuum is C-PCM, with 1.2 times the van der Waals radii (1.32 Å for H, and at least 2.4 Å for metals) and no surface tensions. The values in a vacuum are on the same structures. There most ions with two or more negative charges don't bind their last electrons, which only the basis holds in. Open shells are unrestricted. Several fillings of the centre's open shell were tried where its levels lie close.", "water": "With outer waters, a water molecule's chemical potential is the step from (H₂O)₁₂ to (H₂O)₁₃, by the means of about 16 searches of each. Without them, it's that of one molecule in the continuum, at 55.34 mol/L.", "properties": "Charges, spins and Wiberg's bond orders are of ωB97M-V's orbitals in SMD, in intrinsic atomic orbitals that are built on the free atoms' Hartree–Fock orbitals. The frontier levels are that calculation's too, where the lowest empty one is often a diffuse state, and the dipole is about the centre of mass.", "tests": "Of 464 species that were searched again with twice the starts, 13 came out over 14 kJ/mol lower with outer waters, which is 2.5 powers of ten in a constant, and 13 as much higher. The largest fall was 25 kJ/mol. Of 925 searches of outer waters on ions that had several, 1 ended over 25 kJ/mol above their middle one, or the lower of two. Such a stray is left out, but wouldn't be noticed in a complex with a ligand, which nearly always has only one. In 189 reactions with no outer waters, ωB97M-V/def2-QZVPPD was 2.9 kJ/mol from the main method on average (4.2% of their free energies' mean size). In 189 reactions with no outer waters, ωB97M-V by Psi4 was 0.9 kJ/mol from the main method on average (1.3% of their free energies' mean size).", "runs": "The runs below include those on rival forms, whose warnings needn't apply to the forms that are used."}, "results": [{"model": "with 12 outer waters", "equation": "[Ru(OH)₄(H₂O)₂] + C₆H₈O₇ ⇌ [Ru(C₆H₅O₇)(OH)(H₂O)₂] + 3 H₂O", "known_error": "We found too few measured constants of this sort to check it. As a rough guide, this is the check of our binding constants. Against 553 binding constants that were measured, or follow from measured constants, ωB97M-V's values with 12 outer waters were 2.5 powers of ten off on average (50% of their mean size), with a mean error of +1.8.", "scatter": "Independent searches of one solute's outer waters scatter by about 6 kJ/mol, which here is a standard deviation of about 1.4 in the value.", "log₁₀ K of exchange": {"ωB97M-V": 7.4, "PBE0-D3(BJ)": 9.9, "r²SCAN-D4": 8.0}, "agreement": "The 3 methods agree in sign, and span 2.5, or 34% of ωB97M-V's value. They share the structures and the model of the water, whose errors aren't in that spread."}, {"model": "with no outer waters", "equation": "[Ru(OH)₄(H₂O)₂] + C₆H₈O₇ ⇌ [Ru(C₆H₅O₇)(OH)(H₂O)₂] + 3 H₂O", "known_error": "We found too few measured constants of this sort to check it. As a rough guide, this is the check of our binding constants. Against 553 binding constants that were measured, or follow from measured constants, ωB97M-V's values with no outer waters were 9.3 powers of ten off on average (185% of their mean size), with a mean error of +9.3.", "log₁₀ K of exchange": {"ωB97M-V": 15.3, "PBE0-D3(BJ)": 16.7, "r²SCAN-D4": 16.5, "LC-ωPBE-D3(BJ)": 16.9}, "agreement": "The 4 methods agree in sign, and span 1.6, or 10% of ωB97M-V's value. They share the structures and the model of the water, whose errors aren't in that spread.", "in_another_continuum": {"ωB97M-V in C-PCM": 15.2}}], "free_energy's_parts_kJ_per_mol": {"ωB97M-V energy in a vacuum": -8.0, "ωB97M-V SMD solvation": -38.9, "B3LYP-D4 nuclear motion, with spin and symmetry": -40.5, "total with no outer waters": -87.4, "ωB97M-V change to the model with outer waters": 44.9, "total with 12 outer waters": -42.5}, "species": [{"species": "[Ru(OH)₄(H₂O)₂]", "spin": "triplet", "spins_tried": ["triplet", "singlet"], "ωB97M-V_⟨S²⟩": 2.009, "coordination_number": 6, "shape": "octahedral", "opposite_each_other": ["H₂O and OH", "H₂O and OH", "OH and OH"], "bonds_to_the_centre": [{"donor": "OH", "B3LYP-D4_lengths_Å": [1.929, 1.934, 1.95, 1.952], "ωB97M-V_bond_orders": [0.72, 0.7, 0.64, 0.62]}, {"donor": "H₂O", "B3LYP-D4_lengths_Å": [2.162, 2.179], "ωB97M-V_bond_orders": [0.24, 0.23]}], "ωB97M-V_charges_e": {"Ru": 1.66, "OH, on average": -0.5, "H₂O, on average": 0.17}, "ωB97M-V_spin_on_the_centre": 1.62, "most_positive_proton": {"on": "O", "ωB97M-V_charge_e": 0.441, "B3LYP-D4_bond_length_Å": 0.972}, "ωB97M-V_levels_eV": {"highest filled": -9.593, "lowest empty": -0.676}, "ωB97M-V_dipole_D": 7.55, "ωB97M-V_SMD_solvation_energy_kJ_per_mol": -168.4, "B3LYP-D4_zero_point_energy_kJ_per_mol": 272.6, "symmetry_number": 2, "searched": {"relaxations by the learned potential": 660, "constitutions ranked by DFT": 35, "forms that DFT began to relax": 18}, "other_forms": [{"form": "[Ru(OH)₄(H₂O)]", "spin": "singlet", "shape": "trigonal bipyramidal", "donors": {"OH": 4, "H₂O": 1}, "free_energy_above_it_with_no_outer_waters_kJ_per_mol": {"ωB97M-V": -3.7, "PBE0-D3(BJ)": -0.7, "r²SCAN-D4": 13.5, "LC-ωPBE-D3(BJ)": 5.0}}, {"form": "[Ru(OH)₄(H₂O)₂]", "spin": "singlet", "shape": "octahedral", "donors": {"OH": 4, "H₂O": 2}, "free_energy_above_it_with_no_outer_waters_kJ_per_mol": {"ωB97M-V": 23.1, "PBE0-D3(BJ)": 33.4, "r²SCAN-D4": 35.5, "LC-ωPBE-D3(BJ)": 38.4}}], "forms_compared_with_outer_waters": {"about": "Each is from its own search, and as DFT left it. Their free energies are by ωB97M-V and the learned potential's vibrations, and are unsure by about 10 kJ/mol. ", "forms": [{"form": "[Ru(OH)₄(H₂O)₂]", "spin": "triplet", "shape": "octahedral", "donors": {"OH": 4, "H₂O": 2}, "free_energy_kJ_per_mol": 0}, {"form": "[Ru(OH)₄(H₂O)]", "spin": "singlet", "shape": "trigonal bipyramidal", "donors": {"OH": 4, "H₂O": 1}, "free_energy_kJ_per_mol": 35}]}, "its_clusters_with_outer_waters": [{"hydrogen_bonds_given_to_the_outer_waters": 7, "hydrogen_bonds_taken_from_them": 6, "ωB97M-V_charge_on_them_e": -0.02, "B3LYP-D4_bonds_to_the_centre_Å": {"OH": [1.943, 1.949, 1.969, 1.976], "H₂O": [2.1, 2.101]}, "ωB97M-V_chemical_potential_less_that_with_no_outer_waters_kJ_per_mol": -36.6}, {"hydrogen_bonds_given_to_the_outer_waters": 7, "hydrogen_bonds_taken_from_them": 7, "ωB97M-V_charge_on_them_e": -0.07, "B3LYP-D4_bonds_to_the_centre_Å": {"OH": [1.931, 1.963, 1.969, 1.979], "H₂O": [2.084, 2.101]}, "ωB97M-V_chemical_potential_less_that_with_no_outer_waters_kJ_per_mol": -42.4}]}, {"species": "C₆H₈O₇", "spin": "singlet", "the_ligands'_movable_protons_are_on": {"alcohol O": 1, "carboxyl O (like atom 4)": 2, "carboxyl O (like atom 2)": 1}, "most_positive_proton": {"on": "O", "ωB97M-V_charge_e": 0.437, "B3LYP-D4_bond_length_Å": 0.977}, "ωB97M-V_most_negative_donor's_charge_e": -0.63, "ωB97M-V_levels_eV": {"highest filled": -10.718, "lowest empty": 0.805}, "ωB97M-V_dipole_D": 6.27, "ωB97M-V_SMD_solvation_energy_kJ_per_mol": -93.7, "B3LYP-D4_zero_point_energy_kJ_per_mol": 398.0, "symmetry_number": 1, "searched": {"relaxations by the learned potential": 528, "constitutions ranked by DFT": 5, "forms that DFT began to relax": 12}, "other_forms": [{"form": "C₆H₈O₇", "spin": "singlet", "the_ligands'_movable_protons_are_on": {"alcohol O": 1, "carboxyl O (like atom 4)": 2, "carboxyl O (like atom 2)": 1}, "conformation": "closed by a hydrogen bond from an acidic OH to another of its oxygens", "free_energy_above_it_with_no_outer_waters_kJ_per_mol": {"ωB97M-V": 4.2, "PBE0-D3(BJ)": 1.1, "r²SCAN-D4": 2.1, "LC-ωPBE-D3(BJ)": 2.2}}], "forms_compared_with_outer_waters": {"about": "Each is from its own search, and as DFT left it. Their free energies are by ωB97M-V and the learned potential's vibrations, and are unsure by about 10 kJ/mol. ", "forms": [{"form": "C₆H₈O₇", "spin": "singlet", "the_ligands'_movable_protons_are_on": {"alcohol O": 1, "carboxyl O (like atom 4)": 2, "carboxyl O (like atom 2)": 1}, "free_energy_kJ_per_mol": 0}, {"form": "C₆H₈O₇", "spin": "singlet", "the_ligands'_movable_protons_are_on": {"alcohol O": 1, "carboxyl O (like atom 4)": 2, "carboxyl O (like atom 2)": 1}, "conformation": "closed by a hydrogen bond from an acidic OH to another of its oxygens", "free_energy_kJ_per_mol": 3}]}, "its_clusters_with_outer_waters": [{"hydrogen_bonds_given_to_the_outer_waters": 3, "hydrogen_bonds_taken_from_them": 6, "ωB97M-V_charge_on_them_e": 0.13, "ωB97M-V_chemical_potential_less_that_with_no_outer_waters_kJ_per_mol": -11.0}, {"hydrogen_bonds_given_to_the_outer_waters": 3, "hydrogen_bonds_taken_from_them": 5, "ωB97M-V_charge_on_them_e": 0.15, "ωB97M-V_chemical_potential_less_that_with_no_outer_waters_kJ_per_mol": -15.3}, {"hydrogen_bonds_given_to_the_outer_waters": 3, "hydrogen_bonds_taken_from_them": 6, "ωB97M-V_charge_on_them_e": 0.14, "ωB97M-V_chemical_potential_less_that_with_no_outer_waters_kJ_per_mol": -0.6}]}, {"species": "[Ru(C₆H₅O₇)(OH)(H₂O)₂]", "spin": "triplet", "spins_tried": ["triplet", "singlet"], "ωB97M-V_⟨S²⟩": 2.009, "coordination_number": 6, "shape": "octahedral", "opposite_each_other": ["H₂O and alcohol O of C₆H₅O₇", "H₂O and carboxyl O (like atom 4) of C₆H₅O₇", "OH and carboxyl O (like atom 2) of C₆H₅O₇"], "bonds_to_the_centre": [{"donor": "alcohol O of C₆H₅O₇", "B3LYP-D4_lengths_Å": [1.894], "ωB97M-V_bond_orders": [0.81]}, {"donor": "carboxyl O (like atom 4) of C₆H₅O₇", "B3LYP-D4_lengths_Å": [1.969], "ωB97M-V_bond_orders": [0.53]}, {"donor": "carboxyl O (like atom 2) of C₆H₅O₇", "B3LYP-D4_lengths_Å": [2.027], "ωB97M-V_bond_orders": [0.42]}, {"donor": "OH", "B3LYP-D4_lengths_Å": [1.915], "ωB97M-V_bond_orders": [0.77]}, {"donor": "H₂O", "B3LYP-D4_lengths_Å": [2.11, 2.125], "ωB97M-V_bond_orders": [0.3, 0.27]}], "ωB97M-V_charges_e": {"Ru": 1.62, "C₆H₅O₇": -1.61, "OH": -0.42, "H₂O, on average": 0.2}, "ωB97M-V_spin_on_the_centre": 1.55, "the_ligands'_movable_protons_are_on": {"carboxyl O (like atom 4)": 1}, "most_positive_proton": {"on": "O", "ωB97M-V_charge_e": 0.45, "B3LYP-D4_bond_length_Å": 0.974}, "ωB97M-V_levels_eV": {"highest filled": -9.816, "lowest empty": -1.626}, "ωB97M-V_dipole_D": 13.74, "ωB97M-V_SMD_solvation_energy_kJ_per_mol": -208.6, "B3LYP-D4_zero_point_energy_kJ_per_mol": 480.6, "symmetry_number": 0.5, "searched": {"relaxations by the learned potential": 560, "constitutions ranked by DFT": 64, "forms that DFT began to relax": 18}, "other_forms": [{"form": "[Ru(C₆H₆O₇)(OH)₂(H₂O)]", "spin": "singlet", "shape": "trigonal bipyramidal", "donors": {"alcohol O of C₆H₆O₇": 1, "carboxyl O (like atom 2) of C₆H₆O₇": 1, "OH": 2, "H₂O": 1}, "the_ligands'_movable_protons_are_on": {"carboxyl O (like atom 4)": 2}, "free_energy_above_it_with_no_outer_waters_kJ_per_mol": {"ωB97M-V": 17.2, "PBE0-D3(BJ)": 24.4, "r²SCAN-D4": 38.7, "LC-ωPBE-D3(BJ)": 26.5}}], "B3LYP-D4_harmonic_wavenumbers_cm⁻¹": "26i 36 63 70 82 114 125 146 162 172 179 191 199 209 234 246 278 292 312 317 340 372 380 394 412 447 485 506 536 549 581 594 599 617 655 682 727 743 757 764 821 852 896 902 912 934 953 1063 1092 1161 1177 1210 1251 1291 1297 1314 1348 1375 1388 1413 1584 1593 1668 1702 1752 3061 3074 3125 3130 3695 3699 3722 3735 3774 3798", "B3LYP-D4_atoms_Å": "Ru 0.000 0.000 0.000; O 1.435 0.662 1.045; C 1.102 1.940 1.561; C 1.266 2.994 0.448; C 0.493 2.782 -0.847; O -0.014 1.606 -1.140; O 0.375 3.711 -1.642; C 2.031 2.257 2.728; C 1.925 1.271 3.865; O 2.893 1.444 4.768; O 1.063 0.420 3.980; C -0.393 1.914 1.997; O -1.096 1.006 1.376; O -0.855 2.715 2.797; H 1.009 3.993 0.830; H 2.331 3.022 0.164; H 3.072 2.283 2.374; H 1.809 3.259 3.129; O 1.089 -1.012 -1.208; O -0.192 -1.677 1.266; O -1.689 -0.739 -1.057; H 2.018 -0.723 -1.188; H -2.532 -0.288 -0.877; H -1.863 -1.693 -0.981; H 0.198 -1.532 2.147; H 0.220 -2.486 0.913; H 2.780 0.808 5.500", "its_clusters_with_outer_waters": [{"hydrogen_bonds_given_to_the_outer_waters": 5, "hydrogen_bonds_taken_from_them": 6, "ωB97M-V_charge_on_them_e": 0.19, "B3LYP-D4_bonds_to_the_centre_Å": {"alcohol O of C₆H₅O₇": [1.921], "carboxyl O (like atom 4) of C₆H₅O₇": [1.971], "carboxyl O (like atom 2) of C₆H₅O₇": [2.012], "OH": [1.948], "H₂O": [2.053, 2.072]}, "ωB97M-V_chemical_potential_less_that_with_no_outer_waters_kJ_per_mol": -30.7}], "the_first_cluster's_B3LYP-D4_atoms_Å": "Ru 0.000 0.000 0.000; O 1.546 0.716 0.887; C 1.276 2.043 1.311; C 1.395 3.005 0.112; C 0.543 2.698 -1.106; O -0.078 1.556 -1.207; O 0.449 3.521 -2.022; C 2.284 2.445 2.387; C 2.268 1.539 3.595; O 3.420 1.475 4.223; O 1.267 0.928 3.962; C -0.189 2.083 1.840; O -0.934 1.098 1.404; O -0.609 2.995 2.538; H 1.176 4.036 0.425; H 2.441 2.990 -0.233; H 3.294 2.466 1.956; H 2.061 3.466 2.737; O 1.015 -1.015 -1.316; O -0.104 -1.660 1.236; O -1.757 -0.650 -0.840; H 1.951 -0.750 -1.312; H -2.232 -0.060 -1.501; H -1.948 -1.624 -0.998; H 0.513 -1.678 2.039; H 0.089 -2.487 0.710; H 3.372 0.872 5.050; O 3.373 -0.023 6.337; H 3.160 -0.970 6.125; H 4.240 -0.041 6.771; O 0.309 -0.442 -3.929; H -0.320 -1.121 -4.216; H 0.513 -0.668 -2.990; O 3.550 -0.976 1.610; H 2.922 -0.283 1.298; H 4.252 -0.490 2.068; O -2.280 -3.228 -0.953; H -1.361 -3.565 -0.925; H -2.552 -3.213 -0.003; O 1.537 -1.742 3.272; H 1.346 -0.864 3.667; H 2.363 -1.571 2.749; O -2.958 0.979 -2.518; H -2.280 1.389 -3.113; H -3.595 0.551 -3.111; O 0.466 -3.544 -0.571; H 1.187 -4.184 -0.467; H 0.842 -2.762 -1.043; O -0.867 3.136 -6.589; H 0.041 3.038 -6.912; H -0.854 2.736 -5.686; O -0.918 2.021 -4.068; H -0.428 1.161 -4.042; H -0.457 2.589 -3.412; O 2.653 -2.572 5.684; H 2.252 -2.416 4.797; H 3.409 -3.157 5.520; O -2.734 -2.783 1.735; H -1.902 -2.273 1.737; H -2.545 -3.568 2.299; O -2.222 -5.014 3.324; H -1.991 -5.791 2.789; H -1.447 -4.874 3.891"}], "run_times": ["a search by a learned potential (OrbMol-v2, with a cheap continuum), with single points by B3LYP-D4 in C-PCM water in PySCF, 3 runs (3 to 18 atoms): 18 to 158 s each on 8 vCPUs (AMD EPYC).", "relaxation of the likeliest forms by B3LYP-D4 in C-PCM water, in PySCF, 5 runs (15 to 21 atoms): 127 to 1,032 s each on 8 vCPUs (AMD EPYC, Intel Xeon).", "a search by a learned potential (OrbMol-v2, with a cheap continuum), with single points and forces by B3LYP-D4 in C-PCM water in PySCF, 3 runs (15 atoms): 123 to 174 s each on 8 vCPUs (AMD EPYC, Intel Xeon).", "relaxation of the likeliest forms by B3LYP-D4 in C-PCM water, in PySCF, 2 runs (3 to 12 atoms): 17 to 244 s each on 4 vCPUs (AMD EPYC, Intel Xeon).", "vibrations by B3LYP-D4 in C-PCM water, in PySCF, 2 runs (3 to 12 atoms): 5 to 330 s each on 4 vCPUs (AMD EPYC).", "def2-TZVPD single points in PySCF, in four functionals in SMD water, and in ωB97M-V also in C-PCM and a vacuum, 17 runs (3 to 21 atoms): 11 to 1,113 s each on 4 vCPUs (AMD EPYC, Intel Xeon).", "vibrations by B3LYP-D4 in C-PCM water, in PySCF, 5 runs (15 to 27 atoms): 199 to 1,286 s each on 16 vCPUs (AMD EPYC).", "a search of outer waters by a learned potential (OrbMol-v2, with a cheap continuum), 11 runs (48 to 63 atoms): 419 to 1,501 s each on 32 vCPUs (AMD EPYC, Intel Xeon).", "relaxation with outer waters by B3LYP-D4 in C-PCM water, in PySCF, 10 runs (48 to 57 atoms): 641 to 1,527 s each on 16 vCPUs (AMD EPYC, Intel Xeon).", "def2-TZVPD single points in PySCF, in three functionals in SMD water, 4 runs (48 to 51 atoms): 1,107 to 1,469 s each on 16 vCPUs (AMD EPYC, Intel Xeon).", "vibrations with outer waters by B3LYP-D4 in C-PCM water, in PySCF, 21 runs (51 to 63 atoms): 1,481 to 6,418 s each on 32 vCPUs (AMD EPYC, Intel Xeon).", "a search by a learned potential (OrbMol-v2, with a cheap continuum), with single points by B3LYP-D4 in C-PCM water in PySCF (21 atoms): 308 s on 16 vCPUs (AMD EPYC).", "a search by a learned potential (OrbMol-v2, with a cheap continuum), with single points and forces by B3LYP-D4 in C-PCM water in PySCF, 3 runs (21 to 33 atoms): 368 to 4,014 s each on 16 vCPUs (AMD EPYC).", "def2-TZVPD single points in PySCF, in three functionals in SMD water, 7 runs (57 to 63 atoms): 830 to 2,319 s each on 32 vCPUs (AMD EPYC, Intel Xeon).", "relaxation of the likeliest forms by B3LYP-D4 in C-PCM water, in PySCF, 2 runs (33 atoms): 1,191 to 3,599 s each on 16 vCPUs (AMD EPYC).", "def2-TZVPD single points in PySCF, in four functionals in SMD water, and in ωB97M-V also in C-PCM and a vacuum, 7 runs (27 to 30 atoms): 1,237 to 1,947 s each on 8 vCPUs (AMD EPYC, Intel Xeon).", "def2-TZVPD single points in PySCF, in four functionals in SMD water, and in ωB97M-V also in C-PCM and a vacuum (33 atoms): 1,277 s on 16 vCPUs (AMD EPYC).", "vibrations by B3LYP-D4 in C-PCM water, in PySCF (27 atoms): 1,376 s on 32 vCPUs (AMD EPYC).", "relaxation with outer waters by B3LYP-D4 in C-PCM water, in PySCF (63 atoms): 2,509 s on 32 vCPUs (AMD EPYC)."]}